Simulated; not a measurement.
{"formula": "Sr3CaTi4O12", "space_group": "C2", "property": "Seebeck coefficient against doping and temperature", "of": {"carriers": "holes"}, "method": {"name": "Boltzmann equation at a constant relaxation time, on HSE06's bands with spin–orbit coupling, as our own script fitted them to its levels and r²SCAN's", "program": "The DFT code and BoltzTraP2 26.3.1", "known_error": "In our only tests with gaps over 1 eV in r²SCAN, on three oxides and TiCoSb, whose gaps reach 2.2 eV, it fell short of all 14 measured coefficients, typically by a third. Our checks add no k-points between the lines that a note describes, so a value can occasionally be off by several times what they show, above all where many bands cross near an edge, as in a supercell."}, "notes": ["Each mass is that of one parabolic band with as many holes and the same conductivity or Seebeck coefficient.", "The values without an axis are for grains of all orientations side by side. In so low a symmetry the axes are the conductivity's principal ones, which are found anew at each doping and temperature.", "While one sign of carrier conducts, the coefficient depends on how the relaxation time changes with energy, and not on its length. The second set of values has scattering in proportion to the density of states, which in doped crystals missed measurements by more, nearly always falling short, and sometimes had the wrong sign.", "Doping only moves the Fermi level in the static crystal's bands, which is crude at 10²¹ per cm³. Phonon drag and polarons are left out, and whether the crystal can be so doped or so heated isn't calculated.", "The remaining notes are on the crystal's structure and ground state.", "The gap in r²SCAN is typically 20 to 30% too narrow, by our tests."], "caution": "Some of these results are doubtful; see the notes after them.", "values": {"net_doping_per_cm3": [1e+18, 1e+19, 1e+20, 1e+21], "seebeck_coefficient_microvolt_per_K": {"300 K": [720, 522, 326, 149], "600 K": [803, 604, 407, 213], "900 K": [844, 645, 447, 251]}, "seebeck_coefficient_with_scattering_by_density_of_states_microvolt_per_K": {"300 K": [657, 459, 264, 105], "600 K": [762, 564, 367, 183], "900 K": [814, 616, 418, 226]}, "seebeck_coefficient_by_axis_microvolt_per_K": {"best conducting": {"300 K": [706, 508, 312, 137], "600 K": [790, 592, 394, 205], "900 K": [837, 639, 440, 245]}, "second": {"300 K": [708, 510, 315, 138], "600 K": [794, 595, 398, 202], "900 K": [834, 636, 438, 243]}, "third": {"300 K": [820, 621, 420, 202], "600 K": [848, 649, 450, 245], "900 K": [871, 672, 473, 272]}}, "conductivity_over_relaxation_time_1e18_per_ohm_m_s": {"300 K": [0.015, 0.15, 1.5, 14], "600 K": [0.013, 0.13, 1.3, 12], "900 K": [0.012, 0.12, 1.2, 11]}, "conductivity_over_relaxation_time_by_axis_1e18_per_ohm_m_s": {"best conducting": {"300 K": [0.02, 0.2, 2.0, 17], "600 K": [0.016, 0.16, 1.6, 14], "900 K": [0.013, 0.13, 1.3, 13]}, "second": {"300 K": [0.02, 0.2, 2.0, 17], "600 K": [0.016, 0.16, 1.5, 14], "900 K": [0.013, 0.13, 1.3, 13]}, "third": {"300 K": [0.0051, 0.051, 0.54, 7.4], "600 K": [0.0076, 0.076, 0.77, 8.1], "900 K": [0.008, 0.08, 0.8, 8.1]}}, "fermi_level_below_the_valence_band_top_eV": {"300 K": [-0.15, -0.09, -0.03, 0.05], "600 K": [-0.36, -0.24, -0.12, 0.01], "900 K": [-0.59, -0.41, -0.23, -0.04]}, "conductivity_mass_in_electron_masses": {"300 K": [1.9, 1.9, 1.9, 2.0], "600 K": [2.2, 2.2, 2.2, 2.3], "900 K": [2.4, 2.4, 2.4, 2.5]}, "seebeck_mass_in_electron_masses": {"300 K": [5.8, 5.8, 5.8, 6.0], "600 K": [5.5, 5.5, 5.5, 5.4], "900 K": [5.0, 5.0, 5.0, 4.9]}, "highest_power_factor_over_relaxation_time_1e10_W_per_m_K2_s": {"300 K": 31, "600 K": 56, "900 K": 70}, "doping_at_that_power_factor_per_cm3": {"300 K": 1e+21, "600 K": 1e+21, "900 K": 1e+21}, "seebeck_coefficient_at_that_power_factor_microvolt_per_K": {"300 K": 149, "600 K": 213, "900 K": 251}, "gap_of_these_bands_eV": 3.61}, "structure": {"cell": {"a": 9.505, "b": 5.522, "c": 9.495, "beta": 109.28}, "sites": [["Sr", "2a", 0, 0, 0], ["Sr", "4c", 0.2499, 1.0025, 0.7498], ["Ca", "2b", 0, 0.4925, 0.5], ["Ti", "4c", 0.1251, 0.4971, 0.873], ["Ti", "4c", 0.1259, 0.9956, 0.3763], ["O", "2a", 0, 0.4681, 0], ["O", "2b", 0, 0.9411, 0.5], ["O", "4c", 0.0133, 0.2571, 0.7363], ["O", "4c", 0.0134, 0.7553, 0.2415], ["O", "4c", 0.2271, 0.2718, 0.5088], ["O", "4c", 0.2398, 0.761, 0.0085], ["O", "4c", 0.25, 0.5491, 0.7489]], "relaxed_in": "r²SCAN", "starting_structure": "a calculated one from the Materials Project"}, "ground_state": {"method": "r²SCAN", "program": "dft", "energy_above_hull_meV_per_atom": 10, "magnetic_order": "none"}, "notes_on_the_results": {"notes": ["The bands are r²SCAN's, corrected by a fit to HSE06's own levels at 38 k-points. Near the edges the fit misses a point that is left out of it by about 3 meV, on average.", "The bands have a gap of 3.61 eV, against a gap of 2.52 eV in r²SCAN with spin–orbit coupling.", "Within 0.3 eV of their top, the valence bands have maxima at the zone-boundary point k = (1, 0, 0) (one valley), at the zone-boundary point k = (0.5, 0.5, −0.5) (2 valleys, 0.04 eV lower), at Γ (one valley, 0.09 eV lower), at Γ (one valley, 0.13 eV lower) and further off at other points. Here k is in the reciprocal axes of the conventional cell. Valleys with a barrier of under 15 meV between them count as one. Where two bands cross, the interpolation can make the crossing look like a valley.", "The sums count the calculated bands' states within 1.2 eV of the band edges, with BoltzTraP2's limit on the Fermi function's argument (fd._FD_XMAX) set to 60. For the second set, our script finds the mean squared velocity at each energy in bins of 0.005 meV, on up to eight randomly shifted k-meshes.", "BoltzTraP2 interpolated the bands from 1,143 k-points that symmetry leaves distinct, and misses further points near the edges by about 1 meV. The crystal's lattice planes lie up to 9.0 Å apart, so each k-point near a band edge was put on a line of 12 across the zone, at right angles to those planes. As a check, the sums were repeated with lines of half as many, and with a Fourier series that is smoother from one line to the next, each time with other random shifts. That changes the given tables of Seebeck coefficients and conductivities by 4% or less, with a coefficient's size taken as at least 86 μV/K and at most 500.", "The highest power factor is sought among the dopings of 10¹⁷ to 10²¹ per cm³ that give the coefficient the carriers' own sign, and leave the Fermi level within 0.5 eV of the gap. At 300, 600 and 900 K it is still rising at one of those limits."]}, "run_times": {"this_property": ["r²SCAN+SOC single point with band energies, 9 runs (20 atoms, 48 k-points): from 15 s (bands at 8 k-points) to 2.0 min (bands at 72 k-points) on 16 vCPUs, summing to 9.8 min.", "Gaussian-process model of a hybrid's correction to the bands, 3 runs: 3 to 4 s each on 4 vCPUs (AMD EPYC), summing to 10 s.", "HSE06+SOC single point with band energies, 3 runs (20 atoms, 18 k-points, light settings): from 3.8 min to 6.6 min (both of those: bands at 9 k-points) on 16 vCPUs (Intel Xeon), summing to 16 min.", "r²SCAN+SOC single point with band energies, 9 runs (20 atoms, 48 k-points, bands at 84 k-points): 63 s to 2.6 min each on 16 vCPUs (Intel Xeon), summing to 16 min.", "BoltzTraP2, band interpolation and Boltzmann transport, 3 runs (20 atoms, 40 bands): from 38 s to 97 s (both of those: 1,143 irreducible k-points) on 4 vCPUs (AMD EPYC), summing to 3.0 min.", "BoltzTraP2, band interpolation and search for valleys (20 atoms, 40 bands, 393 irreducible k-points): 11 s on 4 vCPUs (AMD EPYC).", "Together these used 11 vCPU-hours."]}}